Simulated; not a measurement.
{"fragment": "Mo(CH3NCH2)", "formula": "MoC2H5N", "face": "β-Mo₂N(001)", "about": "Part of a network of reactions for the thermal atomic layer deposition of Mo2N on itself. The slab was cut from the crystal at rev-vdW-DF2's lattice (a = 4.244, c = 7.987 Å), and is 10.3 Å thick, with its lowest 67% of atoms held and Mo and N outermost. In rev-vdW-DF2 it had the lowest surface energy of 12 endings with the film's own formula, of 8 low-index faces that aren't polar, each in its smallest cell. In rev-vdW-DF2's tests of this slab with Cl, CO and an adatom, a finer k-mesh than the energies' moved an energy of adsorption by up to 0.03 eV (1.3%), a wider cell (where the site was the same) by 0.01 eV (0.4%), and more held layers by 0.01 eV (0.6%), where the percentages are of those energies' mean size. In rev-vdW-DF2 3.5% of the bulk crystal's phonon modes are imaginary, down to 125i cm⁻¹, so it may distort, though this slab didn't. By that functional's static energies this ending would take up more N wherever the film is stable, so a lone fragment here binds to a face that would probably be partly covered. Vibrations are taken on a rigid slab, so by the reduced mass the stretch of a bond to one of its N, other than H's, can be a quarter or more too low. The film is taken to be this form of the crystal, though it may grow in another, or be amorphous.", "method": "Plane-wave PAW DFT. rev-vdW-DF2 made the structures and vibrations, from starts that learned potentials proposed, and r²SCAN+rVV10, optB88-vdW and RPBE are single points on those structures. optB88-vdW is close kin to rev-vdW-DF2, so their agreement shows little, and RPBE has no dispersion, so it binds large fragments too weakly. A star marks what is adsorbed. Each fragment is alone in its cell on a clean face, where a film that grows is crowded and rough. Energies are electronic, with no zero-point energy unless they say so. The slab is Mo72N36, with its lowest 72 atoms held, in a cell of 1.08 nm² by 27.5 Å, with a dipole correction. Its k-mesh is 2×2 shifted for structures and 3×3 shifted for energies, which are extrapolated from a Gaussian smearing of 0.2 eV. Each energy had a search for lower electronic states. rev-vdW-DF2's also tested for a magnet, and the other methods have spin only where it found one. Free molecules and solids were relaxed in rev-vdW-DF2 too, in cells and meshes of their own, and each method has one cutoff for them and the slab. Atoms count as bonded within 1.22 times the sum of their covalent radii plus 0.1 Å, and hollows of different stacking aren't told apart. Wavenumbers are with the slab held still, so by the reduced mass the stretch of a bond to one of its atoms is too low, by up to about half where that atom is much the lighter.", "search": "The learned potential PET-MAD relaxed 112 starts, which were made by docking it at random sites. It then tried 64 changes to the lowest. Another learned potential relaxed 144 more starts. DFT relaxed 5 of the proposed structures.", "known_errors": ["Against 9 binding energies of H, O and small molecules on Ru, Rh and Ir, derived from measurements, the mean absolute error was 0.33 eV (29% of the mean size) in rev-vdW-DF2, 0.49 (43%) in r²SCAN+rVV10, 0.33 (29%) in optB88-vdW and 0.29 (25%) in RPBE. In rev-vdW-DF2, all of them were too strong. RPBE's error is mostly that of NH₃ and two alkanes, which it binds too weakly or not at all. In rev-vdW-DF2, 7 differences between them of over 0.2 eV (0.61 on average) were 25% off, and 100% had the right sign. So rev-vdW-DF2 missed our pass mark (0.2 eV and 25%, with differences under 50% off and 85% right in sign). Trends between faces are barely tested. No measured case had a halogen, a precursor or a large ligand, or was on Mo or a compound.", "In all 26 whole reactions that were checked against tabulated enthalpies (of metal halides, carbonyls and RuO₄), all four methods put the way from the gaseous precursor to the film too far uphill, by a mean 1.6 to 1.9 eV a molecule (47% to 57% of the mean size). Their spread doesn't show this error, and how it's shared among the steps is unknown.", "A random 75 early fragments were searched again, about three times as hard and from another seed. In rev-vdW-DF2 that found a state over 0.1 eV lower (3% of a mean formation energy) in 6 of them, by at most 0.8 eV. The larger ones among them had had about 50 to 65 starts on PET-MAD, where later ones have 112."], "formation_energy_eV": {"reaction": "Mo(solid) + 2 CH4(g) + NH3(g) → Mo(CH3NCH2)* + 3 H2(g)", "rev-vdW-DF2": 2.67, "r²SCAN+rVV10": 2.85, "optB88-vdW": 2.58, "RPBE": 4.03, "range": "1.45 eV, 48% of their mean size (0.27 eV without RPBE)", "signs": "agree"}, "in_rev-vdW-DF2": {"bonded": "Mo to 5 Mo and 1 N; C to 1 Mo; N to 1 Mo", "bonds_to_the_slab_Å": {"Mo1–Mo(s)": [2.31, 2.51, 2.75, 2.99, 3.19], "Mo1–N(s)": [2.47], "C2–Mo(s)": [2.26], "N5–Mo(s)": [2.19]}, "own_bonds_Å": {"Mo1–C2": 2.56, "C2–H3": 1.11, "C2–H4": 1.11, "Mo1–N5": 2.08, "C2–N5": 1.47, "N5–C6": 1.47, "C6–H7": 1.1, "C6–H8": 1.1, "C6–H9": 1.11}, "bader_charge_e": -0.31, "bader_charges_e": {"Mo1": 0.52, "C2": -0.02, "H3": -0.03, "H4": 0.0, "N5": -1.11, "C6": 0.32, "H7": 0.01, "H8": 0.01, "H9": -0.01}, "work_function_eV": {"clean": 4.15, "with_it": 3.78}, "d_band_centre_of_the_bonded_atoms_when_clean_eV": -0.33, "largest_move_of_a_slab_atom_Å": 0.34, "wavenumbers_cm-1": "109 130 139 173 196 209 236 272 358 470 532 535 862 1018 1051 1089 1123 1157 1382 1401 1423 1439 2831 2864 2884 2934 2998", "poses_and_their_eV_above_it_on_the_structures_mesh": [["Mo to 5 Mo; C to 1 Mo", 0.0], ["Mo to 5 Mo and 1 N; C to 1 Mo; N to 1 Mo", 0.0], ["Mo to 5 Mo and 1 N; C to 1 Mo; N to 1 Mo", 0.02], ["Mo to 5 Mo; C to 1 Mo", 0.04], ["Mo to 4 Mo; N to 1 Mo", 0.06]], "structure_Å": "Mo1 0.00 0.00 1.08; C2 0.92 2.23 1.94; H3 1.46 1.64 2.70; H4 1.04 3.30 2.21; N5 -0.50 1.85 1.88; C6 -1.28 2.00 3.11; H7 -2.29 1.58 2.96; H8 -1.38 3.07 3.36; H9 -0.80 1.49 3.96; Mo(s) 0.13 0.72 -2.03; Mo(s) -1.58 -0.87 -0.37; Mo(s) 1.58 2.18 -0.22; N(s) 0.15 -2.20 -0.03; Mo(s) -1.24 2.12 -0.16; Mo(s) 1.95 -0.86 -0.24"}, "run_times": ["a search for a fragment's poses with the learned potential PET-MAD (117 atoms): 805 s on 16 vCPUs (Intel Xeon).", "relaxations with a learned potential, and not DFT (117 atoms): 30 s on one shared H100.", "rev-vdW-DF2 relaxation of a slab, 6 runs (108 to 117 atoms): 56 to 457 s each on 16 vCPUs (AMD EPYC, Intel Xeon).", "rev-vdW-DF2 single point on a slab, with a search for lower electronic states, 4 runs (108 to 117 atoms): 31 to 1,487 s each on 16 vCPUs (AMD EPYC, Intel Xeon).", "r²SCAN+rVV10 single point on a slab, with a search for lower electronic states, 2 runs (108 to 117 atoms): 227 to 260 s each on 16 vCPUs (AMD EPYC).", "optB88-vdW single point on a slab, with a search for lower electronic states, 2 runs (108 to 117 atoms): 95 to 396 s each on 16 vCPUs (Intel Xeon).", "RPBE single point on a slab, with a search for lower electronic states, 2 runs (108 to 117 atoms): 122 to 174 s each on 16 vCPUs (Intel Xeon).", "rev-vdW-DF2 force constants of an adsorbate by finite differences in the DFT code, 2 runs (117 atoms): 505 to 673 s each on 16 vCPUs (AMD EPYC)."]}